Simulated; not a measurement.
{"formula": "BaCuV2O7", "space_group": "Pnma", "property": "lattice thermal conductivity", "of": {"temperature_K": 600}, "method": {"name": "the phonons' Boltzmann equation with three-phonon, four-phonon and isotope scattering but none by spins, and wave-like tunnelling between branches, on forces from r²SCAN", "program": "The DFT code, phono3py 4.13 and FourPhonon 1.3, with our own scripts for the force constants", "known_error": "In our test of r²SCAN near 300 K on 7 crystals with such strongly damped phonons, it was typically a factor of 1.4 from the measured value, and mostly too low. None of those was a metal or a magnet, or held hydrogen."}, "notes": ["The conductivity is a mean over directions, for the perfect lattice as it is at 0 K, whether or not that survives to this temperature.", "The force constants were fitted to the forces in 36 randomly displaced supercells, with Born charges found by perturbation theory with PBEsol+U, on the crystal as relaxed in that, with a U of 7 eV on Cu and 2.4 eV on V.", "The forces are those of the ferromagnetic state that was calculated, at 0 K. Heat that the spins carry is left out, and so is their scattering of phonons. That scattering would lower the lattice's part, above all where the spins are disordered. In our test at 300 K, MnF₂, MnO and MnTe, and NiO and Fe₂O₃ with a U, came out at 0.7 to 1.4 times their measured conductivities, but Cr₂O₃ at 3.4 times.", "The strongest bonds set the cubic forces' share, which says little of a loosely held atom.", "The carriers' medians are weighted by the heat that each mode carries, and that of the free path needn't be the product of the other two. These medians follow whichever modes still carry the heat, so more scattering can raise them.", "The carriers' speed along a direction is only its part that way, and the figures that name no direction are of the mean.", "Branches are counted from the lowest at each wavevector.", "The phonons' mesh has 105 wavevectors, and a listed mode's share of the heat is that of all its equivalent wavevectors together. The modes nearest Γ also stand for the longer waves that the mesh misses, so their shares, and those of the lowest frequencies, depend on the mesh. The four-phonon rates are sampled at random, so the lifetime and share of a mode that is scattered mostly that way can be far off.", "Tunnelling between branches is in the conductivity, and is left out of the shares of the heat and of the medians.", "The grains' walls are taken to scatter every phonon. The values by axis within one grain have the bulk crystal's tunnelling.", "An element's sites are numbered in the order in which the structure lists them.", "The heat capacity and the diffusivity too are the vibrations' alone.", "Wavevectors q are in the reciprocal axes of the conventional cell.", "The remaining notes are on the crystal's structure and ground state.", "r²SCAN can choose the wrong magnetic order, or give one to a crystal that really has none."], "caution": "Some of these results are doubtful; see the notes after them.", "values": {"conductivity_W_per_m_K": 1.6, "conductivity_by_axis_W_per_m_K": {"a": 0.95, "b": 2.2, "c": 1.7}, "isotopically_pure_conductivity_W_per_m_K": 1.6, "conductivity_in_100_nm_grains_W_per_m_K": 1.5, "conductivity_by_axis_within_one_100_nm_grain_W_per_m_K": {"a": 0.87, "b": 2.0, "c": 1.6}, "frequency_below_which_heat_is_carried_in_100_nm_grains_cm-1": {"50%": 60, "90%": 361}, "percent_of_heat_by_the_lowest_three_branches_in_100_nm_grains": 38, "lattice_thermal_diffusivity_mm2_per_s": 0.6, "isochoric_heat_capacity_MJ_per_m3_K": 2.68, "heat_carriers": {"median_free_path_nm": 6.5, "median_speed_km_per_s": 2.4, "median_lifetime_ps": 2.5, "percent_of_heat_capacity_that_carries_half_the_heat": 1.0}, "heat_carriers_along_the_best_direction": {"median_speed_km_per_s": 2.2, "median_lifetime_ps": 1.9, "percent_of_heat_capacity_that_carries_half_the_heat": 1.1}, "heat_carriers_along_the_worst_direction": {"median_speed_km_per_s": 2.0, "median_lifetime_ps": 3.5, "percent_of_heat_capacity_that_carries_half_the_heat": 0.19}, "frequency_below_which_heat_is_carried_cm-1": {"50%": 57, "90%": 337}, "percent_of_heat_by_frequency_cm-1": {"0 to 100": 67, "100 to 200": 15, "200 to 300": 5, "300 to 400": 6, "400 to 500": 1, "500 to 600": 0, "600 to 700": 0, "700 to 800": 2, "over 800": 3}, "percent_of_heat_by_branch": {"1": 19, "2": 17, "3": 6, "4": 8, "5": 10, "6": 4, "7 to 132": 38}, "modes_that_carry_the_most_heat": [{"branch": 4, "at": "q = (0, 1/7, 0)", "equivalent_wavevectors": 2, "frequency_cm-1": 51, "speed_km_per_s": 4.8, "lifetime_ps": 6.0, "percent_of_heat": 3.4}, {"branch": 5, "at": "q = (1/3, 1/7, 0)", "equivalent_wavevectors": 4, "frequency_cm-1": 55, "speed_km_per_s": 4.4, "lifetime_ps": 3.5, "percent_of_heat": 2.8}, {"branch": 1, "at": "q = (1/3, 1/7, 0)", "equivalent_wavevectors": 4, "frequency_cm-1": 33, "speed_km_per_s": 3.1, "lifetime_ps": 6.6, "percent_of_heat": 2.7}, {"branch": 2, "at": "q = (0, 1/7, 0)", "equivalent_wavevectors": 2, "frequency_cm-1": 30, "speed_km_per_s": 3.4, "lifetime_ps": 8.2, "percent_of_heat": 2.4}, {"branch": 2, "at": "q = (0, 0, 1/5)", "equivalent_wavevectors": 2, "frequency_cm-1": 30, "speed_km_per_s": 3.2, "lifetime_ps": 8.6, "percent_of_heat": 2.4}, {"branch": 1, "at": "q = (1/3, 0, 1/5)", "equivalent_wavevectors": 4, "frequency_cm-1": 33, "speed_km_per_s": 3.1, "lifetime_ps": 6.0, "percent_of_heat": 2.4}, {"branch": 2, "at": "q = (1/3, 0, 1/5)", "equivalent_wavevectors": 4, "frequency_cm-1": 35, "speed_km_per_s": 3.4, "lifetime_ps": 4.8, "percent_of_heat": 2.2}, {"branch": 1, "at": "q = (1/3, 1/7, 1/5)", "equivalent_wavevectors": 8, "frequency_cm-1": 40, "speed_km_per_s": 3.0, "lifetime_ps": 3.3, "percent_of_heat": 2.2}], "heat_capacity_weighted_anharmonic_linewidth_percent_of_frequency": 6.5, "that_linewidth_without_four_phonon_scattering_percent": 3.9, "cubic_forces_at_classical_thermal_displacements_percent_of_harmonic": 22, "four_phonon_percent_of_heat_carrying_phonons_scattering": 22, "tunnelling_percent_of_conductivity": 39}, "structure": {"cell": {"a": 15.068, "b": 5.494, "c": 7.483}, "sites": [["Ba", "4c", 0.2009, 0.25, 0.1171], ["Cu", "4c", 0.1328, 0.25, 0.6143], ["V", "4c", 0.3941, 0.25, 0.8568], ["V", "4c", 0.4097, 0.25, 0.3862], ["O", "4c", 0.0174, 0.25, 0.1396], ["O", "4c", 0.374, 0.25, 0.6185], ["O", "4c", 0.4965, 0.25, 0.9192], ["O", "8d", 0.142, 0.4995, 0.7976], ["O", "8d", 0.1622, 0.4996, 0.4372]], "relaxed_in": "r²SCAN", "starting_structure": "a measured one from the Crystallography Open Database"}, "ground_state": {"method": "r²SCAN", "program": "dft", "energy_above_hull_meV_per_atom": 0, "magnetic_order": "ferromagnetic", "kind_of_order_is_decided_in_this_method": false}, "notes_on_the_results": {"notes": ["The conductivity would be 23% higher without four-phonon scattering, and unchanged in the relaxation-time approximation.", "Our own correction for the longest sound waves, which phono3py's mesh samples poorly, gives 9% of the conductivity.", "Tunnelling isn't calculated again for the mean values without four-phonon scattering, with one isotope of each element and in grains, but is held at 0.63 W/(m K).", "By the fitted force constants, the lowest optical mode at Γ is 37 cm⁻¹, moving the atoms mostly along c, with 43% of its kinetic energy on Ba, 21% on V (11% on V2), 21% on O and 16% on Cu; and the lowest mode of the waves that double the cell, at q = (1/2, 0, 0), is 20 cm⁻¹, moving the atoms mostly along b, with 33% of its kinetic energy on Ba, 27% on O, 25% on V (13% on V2 and 12% on V1) and 15% on Cu. Under 40 cm⁻¹ the fit can be off by tens of cm⁻¹, and can hide a weak instability.", "At 600 K its phonons are strongly damped. Heat then also shifts their frequencies, which is left out, and can change the value by a third or more.", "A separate calculation of its harmonic spectrum, by frozen waves, found no imaginary mode at its own wavevectors.", "The remaining notes are on the crystal's structure and ground state.", "The magnetic order is undecided, since the lowest states are too close to rank with confidence.", "Without a U, the gap in r²SCAN of a compound with moments on an open d shell can be several times too narrow."]}, "run_times": {"this_property": ["Drawing of randomly displaced supercells: 4 s on 4 vCPUs (AMD EPYC).", "r²SCAN single point, 40 runs (spin-polarised): from 54 s (132 atoms, 3 k-points) to 7.9 min (220 atoms, 2×2×2 k-mesh) on 16 vCPUs (AMD EPYC), summing to 88 min.", "PBEsol+U single point, 2 runs (44 atoms, 18 k-points, spin-polarised): 60 to 79 s each on 4 vCPUs (AMD EPYC).", "PBEsol+U single point (44 atoms, 64 k-points, spin-polarised): 58 s on 16 vCPUs (AMD EPYC).", "PBEsol+U search for the lowest filling of the orbitals (44 atoms, 6 k-points, spin-polarised, light settings): 2.3 min on 4 vCPUs (AMD EPYC).", "PBEsol+U relaxation (44 atoms, 18 k-points, spin-polarised, 6 steps): 46 s on 16 vCPUs (AMD EPYC).", "PBEsol+U single point with band energies, 2 runs (44 atoms, 64 k-points, spin-polarised): 50 s (bands at 11 k-points) and 94 s (bands at 36 k-points) on 16 vCPUs (AMD EPYC).", "PBEsol+U DFPT permittivity and Born charges with their ground state (44 atoms, 24 k-points, spin-polarised): 41 min on 16 vCPUs (AMD EPYC).", "phono3py and FourPhonon, phonon Boltzmann transport with three-phonon scattering and randomly sampled four-phonon processes, after a fit of force constants to given forces (44 atoms, 105 three-phonon q-points): 8.7 min on 16 vCPUs (AMD EPYC).", "Together these used 38 vCPU-hours."]}}